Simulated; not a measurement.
{"formula": "Sr2ZnO2Cl2", "space_group": "I4/mmm", "property": "Bader charges", "method": {"name": "r²SCAN, with Bader's analysis of the density", "program": "our DFT code", "known_error": "In our tests on over 100 crystals, our DFT code's and VASP's mean charges of an element differed by 0.01 e in the median, and by about 0.3 e at most, in perchlorates, where our DFT code's match a calculation with all the electrons."}, "notes": ["A Bader charge is not an oxidation state: in a salt it's usually smaller, and in an alloy it also counts how the atoms share the space.", "Our own script averages the atoms' charges, and gives any maximum of the density on a bond between two like atoms of a non-metal or metalloid to those atoms.", "The remaining notes are on the crystal's structure and ground state.", "The gap of an oxide of Zn, Cd, In or tetravalent Sn in r²SCAN is often half the real one."], "structure": {"cell": {"a": 4.062, "c": 15.306}, "sites": [["Sr", "4e", 0, 0, 0.3932], ["Zn", "2a", 0, 0, 0], ["O", "4c", 0, 0.5, 0], ["Cl", "4e", 0, 0, 0.1812]], "relaxed_in": "r²SCAN", "starting_structure": "a calculated one, made by putting other elements into a structure from the Materials Project or the Crystallography Open Database and relaxing it with the learned potential PET-OMat"}, "values": {"mean_charges_e": {"Sr": 1.6, "Zn": 1.26, "O": -1.41, "Cl": -0.82}, "mean_basin_volumes_Å3": {"Sr": 16.9, "Zn": 9.5, "O": 13.3, "Cl": 28.3}}, "ground_state": {"method": "r²SCAN", "program": "our DFT code", "energy_above_hull_meV_per_atom": 11, "magnetic_order": "none"}, "run_times": {"this_property": ["Our DFT code, r²SCAN single point with Bader charges (7 atoms, 400 k-points): 16 s on 4 vCPUs (Intel Xeon)."]}}